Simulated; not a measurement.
{"formula": "MoMn8Ru3", "space_group": "P3m1", "property": "relaxed structure and formation energy", "method": {"name": "r²SCAN", "program": "dft", "known_error": "On magnetic metals in our tests, it missed measured formation enthalpies by 0.08 eV per atom and volumes by 2% on average. Its competing phases and elements may have used any of our builds. Put on one zero, their energies agreed within 0.13 meV per atom in nine of ten, but about one magnetic run in fifty ended in another state."}, "notes": ["A learned potential took the relaxation's first steps, and DFT finished it. No distortion of lower symmetry was looked for, except any that an order of spins or orbitals brings, so the crystal may be unstable against one.", "The hull is built from a list of measured and predicted phases of these elements, in the same method. Most of those were relaxed by a learned potential and then loosely by DFT, which in a few left the potential's cell as it was.", "In our tests the cohesive energies of 22 transition metals missed by 0.4 eV per atom on average, and a compound carries its elements' errors in proportion.", "The states at the Fermi level are averaged over about 0.1 eV.", "A label such as Mn1 counts that element's sites, in the structure's order.", "The formation energy is relative to bcc Mo, antiferromagnetic δ-Mn (lower in r²SCAN than its usual form) and hcp Ru.", "Our list of phases has no other structure of this formula, so none was compared.", "A non-collinear magnetic order, of which none was calculated, may be lower.", "r²SCAN can give a metal moments that are too large, or that the real one lacks, and can choose the wrong order."], "caution": "Some of these results are doubtful; see the notes after them.", "structure": {"cell": {"a": 4.793, "c": 7.778}, "sites": [["Mo", "1a", 0, 0, 0], ["Mn", "1b", "1/3", "2/3", 0.0697], ["Mn", "1b", "1/3", "2/3", 0.57], ["Mn", "3d", 0.1599, 0.8401, 0.3208], ["Mn", "3d", 0.5072, 0.4928, 0.8171], ["Ru", "1a", 0, 0, 0.6422], ["Ru", "1c", "2/3", "1/3", 0.1371], ["Ru", "1c", "2/3", "1/3", 0.4988]], "relaxed_in": "r²SCAN", "before_relaxation": {"source": "a calculated one from the Alexandria database", "space_group": "P3m1", "cell": {"a": 4.673, "c": 7.619}, "sites": [["Mo", "1a", 0, 0, 0], ["Mn", "1b", "1/3", "2/3", 0.0641], ["Mn", "1b", "1/3", "2/3", 0.5653], ["Mn", "3d", 0.1591, 0.8409, 0.3146], ["Mn", "3d", 0.5079, 0.4921, 0.8112], ["Ru", "1a", 0, 0, 0.6335], ["Ru", "1c", "2/3", "1/3", 0.1358], ["Ru", "1c", "2/3", "1/3", 0.4958]]}}, "values": {"formation_energy_eV_per_atom": 0.081, "energy_above_hull_meV_per_atom": 217, "cohesive_energy_eV_per_atom": 4.11, "band_gap_eV": 0.0, "states_at_fermi_level_per_eV_per_atom": 0.81, "unenhanced_sommerfeld_coefficient_mJ_per_K2_per_mol_of_atoms": 1.91, "density_g_per_cm3": 9.0, "volume_Å3_per_atom": 12.9, "magnetic_order": "antiferromagnetic", "kind_of_order_is_decided_in_this_method": true, "net_moment_μB_per_formula_unit": 0.0, "dimensions_of_bonding": 3, "is_polar": true, "nearest_neighbours_Å": {"Mn–Mn": 2.29, "Mn–Ru": 2.76, "Mo–Ru": 2.78}, "neighbours": {"Mo": "4 Ru (1 at 2.78 and 3 at 2.97 Å) and 12 Mn (6 at 2.79, 3 at 2.82 and 3 at 2.83 Å)", "Mn1": "6 Mn (3 at 2.43 and 3 at 2.44 Å), 3 Ru at 2.82 Å and 3 Mo at 2.82 Å [icosahedron]", "Mn2": "6 Mn (3 at 2.40 and 3 at 2.41 Å) and 6 Ru at 2.82 Å [icosahedron]", "Mn3": "6 Mn at 2.30 to 2.49 Å, 5 Ru (2 at 2.77, 2 at 2.79 and 1 at 2.83 Å) and 1 Mo at 2.83 Å [icosahedron]", "Mn4": "6 Mn at 2.29 to 2.50 Å, 4 Ru (2 at 2.76, 1 at 2.81 and 1 at 2.82 Å) and 2 Mo at 2.79 Å [icosahedron]", "Ru1": "12 Mn (6 at 2.76, 3 at 2.82 and 3 at 2.83 Å), 1 Mo at 2.78 Å and 3 Ru at 2.98 Å", "Ru2": "12 Mn (6 at 2.79 and 6 at 2.82 Å), 1 Ru at 2.81 Å and 3 Mo at 2.97 Å", "Ru3": "12 Mn (6 at 2.77, 3 at 2.81 and 3 at 2.82 Å) and 4 Ru (1 at 2.81 and 3 at 2.98 Å)"}, "lowest_mixture_of_other_formulas": [{"formula": "Mn3Ru", "space_group": "P4/mmm", "share_of_atoms": 0.889, "formation_energy_eV_per_atom": -0.151, "structure_is_from": "our own calculations"}, {"formula": "Mo", "share_of_atoms": 0.074}, {"formula": "MoRu3", "space_group": "P6_3/mmc", "share_of_atoms": 0.037, "formation_energy_eV_per_atom": -0.05, "structure_is_from": "the Materials Project"}], "energy_above_that_mixture_meV_per_atom": 217}, "notes_on_the_results": {"notes": ["In its magnetic order, a distortion strains the crystal by up to 0.8% and shifts atoms by up to 0.07 Å, which is averaged out in the structure that is given."]}, "run_times": {"relaxation_and_ground_state": ["The learned potential PET-OMat, first guess at the structure, which DFT may not use (12 atoms): 10 s on 4 vCPUs (AMD EPYC).", "r²SCAN single point, 3 runs (12 atoms, spin-polarised): from 3.5 min (320 k-points, light settings) to 6.7 min (75 k-points) on 4 vCPUs (Intel Xeon), summing to 14 min.", "r²SCAN single point (12 atoms, 8×8×8 k-mesh, spin-polarised, light settings): 42 s on 16 vCPUs (AMD EPYC).", "r²SCAN relaxation, 4 runs (spin-polarised): from 35 s (12 atoms, 320 k-points, 10 steps) to 1.8 min (12 atoms, 320 k-points, 11 steps) on 16 vCPUs (AMD EPYC), summing to 4.4 min.", "r²SCAN single point, 21 runs (12 atoms, light settings): from 25 s (375 k-points) to 1.7 min (375 k-points, spin-polarised) on 4 vCPUs (Intel Xeon), summing to 23 min.", "r²SCAN single point, 51 runs (spin-polarised): from 10 s (12 atoms, 500 k-points, light settings) to 3.3 min (12 atoms, 375 k-points, light settings) on 16 vCPUs, summing to 40 min.", "r²SCAN single point with band energies (24 atoms, 288 k-points, bands at 224 k-points, spin-polarised): 2.5 min on 16 vCPUs (AMD EPYC).", "Together these used 15 vCPU-hours."]}}